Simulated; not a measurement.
{"defect": "interstitial O", "place": "3.5 Å inside the electrode from interface 1", "stack": "amorphous Al₂O₃ between W(110) electrodes", "series": ["Interstitial O, in a stack of amorphous Al₂O₃ between W(110) electrodes, by its depth", "Interstitial O inside the electrode, for amorphous Al₂O₃ between electrodes, by the electrode"], "model": "The clean cell has 245 atoms and an area of 114 Å², with sides of 10.4 and 11.0 Å. It repeats the electrode and the oxide with no vacuum, so it's a shorted capacitor with two interfaces, whose outer planes of metal are 18.2 Å apart. The electrode is 5 atomic planes of bcc W(110). It has r²SCAN's lattice. The oxide has its exact formula, with no further oxygen for the electrode. So thin a glass lies partly in layers along the electrodes. The learned potential PET-MAD melted the oxide and cooled it over 19 ps to its bulk's density, with springs that kept the electrode whole and the layers from mixing. r²SCAN took the lowest of 3 such stacks, tried 42 local disturbances on it (none of the last round lowered it by over 0.06 eV), and relaxed its atoms and period. It is one model, and a real interface has many structures. A barrier comes from a straight line through the oxide's inner potentials, extended towards the metal, though in a glass they can bend. ", "method": "Plane-wave PAW DFT, with waves that fade out about a cutoff of 510 eV and end at 561, a shifted 2×2×1 k-mesh and 0.2 eV of Gaussian smearing, extrapolated to none. The meta-GGA r²SCAN relaxed all the atoms. The screened hybrid HSE06, the meta-GGA LAK and the GGA PBEsol are single points on its structures. Each functional's last run had a search for lower electronic states, and a free spin unless a note says otherwise. A hybrid gives the oxide the widest gap of these, and is the least suited to the metal. The learned potential PET-MAD tried it in 14 voids of this region, and relaxed 23 more starts around the best. r²SCAN relaxed 5 of the resulting forms. Before r²SCAN's lowest form was chosen, another learned potential relaxed 64 distortions of the best so far, and r²SCAN relaxed 3 of the new forms that it gave. The lattice is the clean stack's. Every formation energy includes r²SCAN's step to a 4×4×1 mesh, which is −0.04 eV. The oxide's band edges are its bulk's in the same functional, lined up by the potential at its inner atoms. A glass's lie in the tails of its bands. The cell is neutral, so any charge on the defect comes from the electrodes, whose Fermi level sets it. Every value is for this cell's 8.8 × 10¹³ defects per cm², with no correction to a lone defect. Inside the oxide that density favours smaller charges, lowers a positive defect's levels and raises a negative one's. No value has vibrations or temperature.", "known_errors": "Against 10 measured barriers for electrons, in stacks with stoichiometric interfaces, HSE06 was 1.34 eV off on average (42% of their size), mostly too low. That failed our check, as it did no better between like cases than predicting no change. Against 8 measured barriers for electrons, in stacks with oxidised interfaces, HSE06 was 0.80 eV off on average (25% of their size), mostly too low. That failed our check, as it did no better between like cases than predicting no change. A defect's shift of the barrier had the measured sign in 9 of 9 cases in HSE06, as a median over sites, though 7 of those medians were under 0.1 eV. No formation energy or size of a shift was checked. Where this model's barriers differ from a real gate's, a defect inside the oxide can take another charge there, and its energy differs by about its charge times that. In r²SCAN, doubling the cell's area (at one k-point) lowered the formation energies of charged defects inside the oxide by 0.07 to 0.21 eV in HfO₂ (four cases, averaging 3.5% of their mean size) and by 0.4 to 0.5 eV in SiO₂ (three, 23%). It moved two in amorphous Al₂O₃ by −0.1 and +0.7 eV, the second of which had rebuilt the small cell's glass, and two at an interface by up to 0.06 eV. A harder search, from other random starts, agreed within 0.02 eV in 22 of 23 sampled cases, and lowered one O vacancy in a glass by 1.4 eV (23%). Both used only PET-MAD. Further starts from another learned potential lowered 5 of 50 cases by over 0.1 eV, by a median of 0.4 eV (19%) and up to 4.8, and the method says whether this case had those. No search annealed, so a lower form can still be missed, above all in a glass.", "notes": ["In HSE06, LAK and r²SCAN the program warned that some Bader basins are unstable, as they can be in a metal, so those atoms' charges are less sure."], "conventions": "A formation energy exchanges atoms with O₂ molecules. Edges and peaks count from the Fermi level, and the near atoms' places from the defect, with z rising through the oxide from interface 1 to 2. The barrier runs from the Fermi level to the oxide's conduction edge. The bands' shift fades towards a far electrode because the two are shorted. The barrier's shift follows that of the bands back to the nearer interface, and a positive one raises the electrode's effective work function.", "formation_energy_eV": {"HSE06": 0.71, "LAK": 0.74, "r²SCAN": 0.31, "PBEsol": 0.08}, "shift_of_that_barrier_eV": {"HSE06": -0.02, "LAK": -0.02, "r²SCAN": -0.01, "PBEsol": -0.01}, "agreement_of_the_functionals": {"formation_energy": "the same sign in all, with a spread of 0.66 eV, or 143% of its mean size", "shift_of_the_barrier": "within 0.02 eV of zero in all, with a spread of 0.01 eV"}, "relaxed_structure": {"r²SCAN": {"bonds_angstrom": {"O246": {"W54": 1.95, "W38": 1.96, "W39": 2.08, "W35": 2.09, "W58": 2.45, "W53": 2.49}}, "broken_bonds_angstrom": {"W38–W54": 3.87}, "largest_move_of_a_host_atom_angstrom": {"within 5 Å": 0.36, "beyond": 0.06}, "near_atoms_angstrom": {"O246": [0.0, 0.0, 0.0], "W54": [-0.72, 0.86, 1.6], "W38": [1.03, -1.18, -1.19], "W39": [-1.81, -0.32, -0.98], "W35": [0.64, 1.73, -0.97], "W58": [-0.36, -2.06, 1.28], "W53": [2.11, 0.03, 1.33], "W48": [-2.04, 2.43, -0.94], "W22": [-0.55, 0.66, -3.26], "W51": [-3.0, -1.31, 1.25], "W63": [1.82, 2.76, 1.32], "W43": [-1.52, -3.08, -1.0], "W34": [3.29, 1.04, -0.97], "W70": [0.92, -1.08, 3.39], "W49": [-3.25, 1.41, 1.34], "W64": [-0.81, 3.46, 1.34], "W57": [2.35, -2.74, 1.23]}}}, "other_minima_without_the_electronic_search": {"r²SCAN": [{"eV_higher": 0.13, "bonded_to": "six W"}, {"eV_higher": 0.23, "bonded_to": "six W"}, {"eV_higher": 0.29, "bonded_to": "five W"}, {"eV_higher": 0.36, "bonded_to": "six W"}]}, "electrons": {"HSE06": {"bader_charges": {"O246": -1.37, "W54": 0.27, "W38": 0.2, "W39": 0.25, "W35": 0.24, "W58": 0.2, "W53": 0.15}, "their_changes_from_the_clean_stack": {"W54": 0.24, "W38": 0.19, "W39": 0.24, "W35": 0.23, "W58": 0.09, "W53": 0.08}, "spin_on_the_near_atoms_muB": 0.0, "shift_of_the_oxide's_bands_eV_by_distance_from_that_interface": {"4 Å": -0.02, "6 Å": -0.02, "9 Å": -0.03, "12 Å": -0.04, "14 Å": -0.04}}, "LAK": {"bader_charges": {"O246": -1.37, "W54": 0.26, "W38": 0.18, "W39": 0.24, "W35": 0.23, "W58": 0.2, "W53": 0.15}, "their_changes_from_the_clean_stack": {"W54": 0.23, "W38": 0.19, "W39": 0.23, "W35": 0.23, "W58": 0.08, "W53": 0.07}, "spin_on_the_near_atoms_muB": 0.0, "shift_of_the_oxide's_bands_eV_by_distance_from_that_interface": {"4 Å": -0.02, "6 Å": -0.02, "9 Å": -0.03, "12 Å": -0.04, "14 Å": -0.04}}, "r²SCAN": {"bader_charges": {"O246": -1.33, "W54": 0.26, "W38": 0.19, "W39": 0.24, "W35": 0.23, "W58": 0.18, "W53": 0.14}, "their_changes_from_the_clean_stack": {"W54": 0.23, "W38": 0.19, "W39": 0.23, "W35": 0.23, "W58": 0.08, "W53": 0.07}, "spin_on_the_near_atoms_muB": 0.0, "shift_of_the_oxide's_bands_eV_by_distance_from_that_interface": {"4 Å": -0.02, "6 Å": -0.02, "9 Å": -0.03, "12 Å": -0.04, "14 Å": -0.04}}, "PBEsol": {"bader_charges": {"O246": -1.29, "W54": 0.26, "W38": 0.21, "W39": 0.24, "W35": 0.23, "W58": 0.17, "W53": 0.14}, "their_changes_from_the_clean_stack": {"W54": 0.24, "W38": 0.2, "W39": 0.23, "W35": 0.23, "W58": 0.09, "W53": 0.08}, "spin_on_the_near_atoms_muB": 0.0, "shift_of_the_oxide's_bands_eV_by_distance_from_that_interface": {"4 Å": -0.02, "6 Å": -0.02, "9 Å": -0.03, "12 Å": -0.03, "14 Å": -0.03}}}, "run_times": ["survey of an interstitial's places with the learned potential PET-MAD (246 atoms): 132 s on 16 vCPUs (AMD EPYC).", "search of the defect's forms with the learned potential PET-MAD (246 atoms): 319 s on 16 vCPUs (Intel Xeon).", "relaxation with r²SCAN, 9 runs (245 to 246 atoms): 70 to 764 s each on 16 vCPUs (AMD EPYC, AMD EPYC 9755, Intel Xeon, Intel Xeon Platinum 8488C).", "single point with r²SCAN, 3 runs (245 to 246 atoms): 233 to 780 s each on 32 vCPUs (AMD EPYC, Intel Xeon).", "relaxations with a learned potential, and not DFT (246 atoms): 9 s on one shared H100.", "single point with r²SCAN (246 atoms): 13 s on one H100.", "single point with HSE06 (245 atoms): 130 s on one H200.", "single point with HSE06 (246 atoms): 156 s on one H100.", "single point with LAK (245 atoms): 641 s on 32 vCPUs (AMD EPYC).", "single point with LAK (246 atoms): 48 s on one H100.", "single point with PBEsol (245 atoms): 184 s on 32 vCPUs (AMD EPYC).", "single point with PBEsol (246 atoms): 23 s on one H100."]}